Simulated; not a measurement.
{"series": "A free film of a compound in the phase polar orthorhombic (Pca2₁) with (101) faces, 8 layers of cations thick, at its crystal's own lattice, with 3 × (NH3 taken up) on each face of the cell", "what_changes": "the compound", "about": "These values are gathered from the members' own records, and the series may have further members that aren't given here. A pair of members is compared in the methods that have both. The methods disagree on it if two put it in opposite orders, each by more than any stated margin, and it's otherwise too close to tell if one is within that margin. Signs are counted likewise. A percentage is null where the mean size is within the margin. Agreement between methods doesn't show that they're right.", "quantities": [{"quantity": "the film's energy over the compound's usual crystal, against free NH3 at 0 K, in meV per cation", "methods_and_checks": ["Single points, in VASP unless another code is named, on r²SCAN+rVV10 structures that the learned potential PET-MAD searched, at 0 K with static nuclei. One-shot HSE06 is HSE06's energy and levels on r²SCAN+rVV10's orbitals, without self-consistency. r²SCAN+rVV10's adsorption energies of water, with no vibrations, against 10 heats measured on oxides' powders: 39% off on average (our mark is 25%), and 10 are too large in size; the changes between them are 59% off (mark 50%), and 26 of 33 go the right way. This missed our marks. r²SCAN+rVV10's adsorption energies of water and ammonia, with no vibrations, against 6 from thermal desorption off single faces of TiO2 and MgO: 24% off on average (our mark is 25%), and 5 are too large in size; the changes between them are 40% off (mark 50%), and 6 of 6 go the right way. This met our marks. r²SCAN+rVV10's surface energies with water, against 7 measured on powders: 62% off on average (our mark is 25%), and 0 are too large in size; the changes between them are 92% off (mark 50%), and 13 of 17 go the right way. This missed our marks. A search with twice the effort, from another seed, found a lower form, by over 0.02 J/m², in 3 of 34 films with an ending or moved ions that keep their phase. The largest gain was 0.09 J/m², or 8% of their mean surface energy. The records give the forms so found, but a film with no such start may have missed as much."], "members": [{"member": "HfO2", "note": "A film that we count as having left this phase is 0.25 J/m² lower in r²SCAN+rVV10. Its faces have over 11 μC/cm² of uncancelled charge. Any faces with which it leaves its phase are passed over, so its faces needn't be those that it has at other thicknesses. The bare film that its change counts from is only metastable, 0.27 J/m² over one that has left the phase, in r²SCAN+rVV10. Some of its molecules are on no cation, and its levels depend on how those are turned, so they aren't compared.", "r²SCAN+rVV10": 261.5, "r²SCAN": 259.0, "PBEsol": 229.0, "LDA": 163.2, "one-shot HSE06": 272.5}, {"member": "ZrO2", "note": "A film that we count as having left this phase is 0.17 J/m² lower in r²SCAN+rVV10. Its faces have over 11 μC/cm² of uncancelled charge. Any faces with which it leaves its phase are passed over, so its faces needn't be those that it has at other thicknesses. The bare film that its change counts from is only metastable, 0.24 J/m² over one that has left the phase, in r²SCAN+rVV10.", "r²SCAN+rVV10": 217.9, "r²SCAN": 224.3, "PBEsol": 196.9, "LDA": 115.9, "one-shot HSE06": 253.8}, {"member": "Hf0.5Zr0.5O2", "note": "A film that we count as having left this phase is 0.15 J/m² lower in r²SCAN+rVV10. Its faces have over 11 μC/cm² of uncancelled charge. Any faces with which it leaves its phase are passed over, so its faces needn't be those that it has at other thicknesses. The bare film that its change counts from is only metastable, 0.21 J/m² over one that has left the phase, in r²SCAN+rVV10. Some of its molecules are on no cation, and its levels depend on how those are turned, so they aren't compared.", "r²SCAN+rVV10": 226.2, "r²SCAN": 230.0, "PBEsol": 201.0, "LDA": 123.3, "one-shot HSE06": 253.1}], "agreement": {"margin": 3.0, "all methods": {"on_each_member's_sign": {"agree": 3, "disagree": 0}, "on_each_pair's_order": {"agree": 2, "disagree": 0, "too_close_to_tell": 1}}, "r²SCAN against r²SCAN+rVV10": {"on_each_member's_sign": {"agree": 3, "disagree": 0}, "on_each_pair's_order": {"agree": 3, "disagree": 0}, "mean_difference": 2.57, "mean_absolute_difference_as_percent_of_the_mean_size": 1.8, "mean_absolute_difference_in_changes_between_members_as_percent_of_their_mean_size": 20.4}, "PBEsol against r²SCAN+rVV10": {"on_each_member's_sign": {"agree": 3, "disagree": 0}, "on_each_pair's_order": {"agree": 3, "disagree": 0}, "mean_difference": -26.2, "mean_absolute_difference_as_percent_of_the_mean_size": 11.2, "mean_absolute_difference_in_changes_between_members_as_percent_of_their_mean_size": 26.4}, "LDA against r²SCAN+rVV10": {"on_each_member's_sign": {"agree": 3, "disagree": 0}, "on_each_pair's_order": {"agree": 3, "disagree": 0}, "mean_difference": -101.0, "mean_absolute_difference_as_percent_of_the_mean_size": 43.0, "mean_absolute_difference_in_changes_between_members_as_percent_of_their_mean_size": 10.6}, "one-shot HSE06 against r²SCAN+rVV10": {"on_each_member's_sign": {"agree": 3, "disagree": 0}, "on_each_pair's_order": {"agree": 2, "disagree": 0, "too_close_to_tell": 1}, "mean_difference": 24.6, "mean_absolute_difference_as_percent_of_the_mean_size": 10.5, "mean_absolute_difference_in_changes_between_members_as_percent_of_their_mean_size": 57.1}}}, {"quantity": "the energy of the change from the bare film, against free NH3 at 0 K, in eV for each (NH3 taken up)", "methods_and_checks": ["Single points, in VASP unless another code is named, on r²SCAN+rVV10 structures that the learned potential PET-MAD searched, at 0 K with static nuclei. One-shot HSE06 is HSE06's energy and levels on r²SCAN+rVV10's orbitals, without self-consistency. r²SCAN+rVV10's adsorption energies of water, with no vibrations, against 10 heats measured on oxides' powders: 39% off on average (our mark is 25%), and 10 are too large in size; the changes between them are 59% off (mark 50%), and 26 of 33 go the right way. This missed our marks. r²SCAN+rVV10's adsorption energies of water and ammonia, with no vibrations, against 6 from thermal desorption off single faces of TiO2 and MgO: 24% off on average (our mark is 25%), and 5 are too large in size; the changes between them are 40% off (mark 50%), and 6 of 6 go the right way. This met our marks. r²SCAN+rVV10's surface energies with water, against 7 measured on powders: 62% off on average (our mark is 25%), and 0 are too large in size; the changes between them are 92% off (mark 50%), and 13 of 17 go the right way. This missed our marks. A search with twice the effort, from another seed, found a lower form, by over 0.02 J/m², in 3 of 34 films with an ending or moved ions that keep their phase. The largest gain was 0.09 J/m², or 8% of their mean surface energy. The records give the forms so found, but a film with no such start may have missed as much."], "members": [{"member": "HfO2", "note": "A film that we count as having left this phase is 0.25 J/m² lower in r²SCAN+rVV10. Its faces have over 11 μC/cm² of uncancelled charge. Any faces with which it leaves its phase are passed over, so its faces needn't be those that it has at other thicknesses. The bare film that its change counts from is only metastable, 0.27 J/m² over one that has left the phase, in r²SCAN+rVV10. Some of its molecules are on no cation, and its levels depend on how those are turned, so they aren't compared.", "r²SCAN+rVV10": -1.217, "r²SCAN": -1.063, "PBEsol": -1.041, "LDA": -1.365, "one-shot HSE06": -0.927}, {"member": "ZrO2", "note": "A film that we count as having left this phase is 0.17 J/m² lower in r²SCAN+rVV10. Its faces have over 11 μC/cm² of uncancelled charge. Any faces with which it leaves its phase are passed over, so its faces needn't be those that it has at other thicknesses. The bare film that its change counts from is only metastable, 0.24 J/m² over one that has left the phase, in r²SCAN+rVV10.", "r²SCAN+rVV10": -1.165, "r²SCAN": -1.002, "PBEsol": -0.991, "LDA": -1.358, "one-shot HSE06": -0.863}, {"member": "Hf0.5Zr0.5O2", "note": "A film that we count as having left this phase is 0.15 J/m² lower in r²SCAN+rVV10. Its faces have over 11 μC/cm² of uncancelled charge. Any faces with which it leaves its phase are passed over, so its faces needn't be those that it has at other thicknesses. The bare film that its change counts from is only metastable, 0.21 J/m² over one that has left the phase, in r²SCAN+rVV10. Some of its molecules are on no cation, and its levels depend on how those are turned, so they aren't compared.", "r²SCAN+rVV10": -1.19, "r²SCAN": -1.026, "PBEsol": -1.014, "LDA": -1.361, "one-shot HSE06": -0.882}], "agreement": {"margin": 0.03, "all methods": {"on_each_member's_sign": {"agree": 3, "disagree": 0}, "on_each_pair's_order": {"agree": 0, "disagree": 0, "too_close_to_tell": 3}}, "r²SCAN against r²SCAN+rVV10": {"on_each_member's_sign": {"agree": 3, "disagree": 0}, "on_each_pair's_order": {"agree": 1, "disagree": 0, "too_close_to_tell": 2}, "mean_difference": 0.16, "mean_absolute_difference_as_percent_of_the_mean_size": 13.5, "mean_absolute_difference_in_changes_between_members_as_percent_of_their_mean_size": 19.2}, "PBEsol against r²SCAN+rVV10": {"on_each_member's_sign": {"agree": 3, "disagree": 0}, "on_each_pair's_order": {"agree": 1, "disagree": 0, "too_close_to_tell": 2}, "mean_difference": 0.175, "mean_absolute_difference_as_percent_of_the_mean_size": 14.7, "mean_absolute_difference_in_changes_between_members_as_percent_of_their_mean_size": 3.8}, "LDA against r²SCAN+rVV10": {"on_each_member's_sign": {"agree": 3, "disagree": 0}, "on_each_pair's_order": {"agree": 0, "disagree": 0, "too_close_to_tell": 3}, "mean_difference": -0.171, "mean_absolute_difference_as_percent_of_the_mean_size": 14.3, "mean_absolute_difference_in_changes_between_members_as_percent_of_their_mean_size": 86.5}, "one-shot HSE06 against r²SCAN+rVV10": {"on_each_member's_sign": {"agree": 3, "disagree": 0}, "on_each_pair's_order": {"agree": 1, "disagree": 0, "too_close_to_tell": 2}, "mean_difference": 0.3, "mean_absolute_difference_as_percent_of_the_mean_size": 25.2, "mean_absolute_difference_in_changes_between_members_as_percent_of_their_mean_size": 34.6}}}, {"quantity": "the polar shift in the film's middle, as a percentage of the crystal's", "methods_and_checks": ["Single points, in VASP unless another code is named, on r²SCAN+rVV10 structures that the learned potential PET-MAD searched, at 0 K with static nuclei. One-shot HSE06 is HSE06's energy and levels on r²SCAN+rVV10's orbitals, without self-consistency. It hasn't been checked against measurements. A search with twice the effort, from another seed, found a lower form, by over 0.02 J/m², in 3 of 34 films with an ending or moved ions that keep their phase. The largest gain was 0.09 J/m², or 8% of their mean surface energy. The records give the forms so found, but a film with no such start may have missed as much. With hydrogen on the faces, the levels depend on which of several nearly tied arrangements is lowest. In 33 of our first 94 watered films with several forms, those within 0.1 eV of each other differed by over 0.5 eV in the vacuum's step, and by up to 1.9 eV, or 30% of an ionisation energy."], "members": [{"member": "HfO2", "note": "A film that we count as having left this phase is 0.25 J/m² lower in r²SCAN+rVV10. Its faces have over 11 μC/cm² of uncancelled charge. Any faces with which it leaves its phase are passed over, so its faces needn't be those that it has at other thicknesses. The bare film that its change counts from is only metastable, 0.27 J/m² over one that has left the phase, in r²SCAN+rVV10. Some of its molecules are on no cation, and its levels depend on how those are turned, so they aren't compared.", "r²SCAN+rVV10": 55.0}, {"member": "ZrO2", "note": "A film that we count as having left this phase is 0.17 J/m² lower in r²SCAN+rVV10. Its faces have over 11 μC/cm² of uncancelled charge. Any faces with which it leaves its phase are passed over, so its faces needn't be those that it has at other thicknesses. The bare film that its change counts from is only metastable, 0.24 J/m² over one that has left the phase, in r²SCAN+rVV10.", "r²SCAN+rVV10": 35.0}, {"member": "Hf0.5Zr0.5O2", "note": "A film that we count as having left this phase is 0.15 J/m² lower in r²SCAN+rVV10. Its faces have over 11 μC/cm² of uncancelled charge. Any faces with which it leaves its phase are passed over, so its faces needn't be those that it has at other thicknesses. The bare film that its change counts from is only metastable, 0.21 J/m² over one that has left the phase, in r²SCAN+rVV10. Some of its molecules are on no cation, and its levels depend on how those are turned, so they aren't compared.", "r²SCAN+rVV10": 57.0}]}]}